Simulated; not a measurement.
{"material": "amorphous Zn₃₃Ga₃₁Sn₂₄In₁₂ oxide", "family": "amorphous oxide semiconductors", "design": {"base": "Zn", "second": "Ga", "second_percent": 31, "third": "Sn", "third_percent": 24, "fourth": "In", "fourth_percent": 12}, "nominal_atomic_percent": {"Ga": 12.63, "In": 4.89, "O": 59.27, "Sn": 9.78, "Zn": 13.44}, "method": "One cell of this glass, which learned potentials quenched from the melt and DFT then relaxed. One cell's values scatter about the glass's. Springs kept the hot anions from pairing. So fast a quench leaves more disorder than a real glass has, and the composition may really crystallise or unmix. VASP then calculated the cells in r²SCAN+rVV10 at one k-point, without spin. A cell counts as relaxed if no force is over 0.15 eV/Å. A learned potential proposes how the ions follow a strain or a field, and directions in which it slides are pinned. That can leave one cell's modulus a fifth too high. The moduli are Voigt's averages, an upper bound. Neighbours are counted within 1.32 times the cation's usual distance to its three nearest anions, and their means are over the cations. The mean bond length averages each kind of bond's median. The formation energy is from the elements' crystals and molecules, whose runs had their own cutoff and k-meshes, with no correction. The electrons' responses are plain r²SCAN's. The spectrum is of independent electrons on a finer mesh, with the empty bands raised by HSE06's shift. Tauc's line is fitted where α is 30,000 to 200,000 per cm, and no gap is given where it ends well below the cells' lowest transitions. The index is at 633 nm, from ε∞ in a finite field, with that spectrum's dispersion.", "check_against_measurements": {"summary": "Against measurements on dense films and bulk glasses of oxides and oxynitrides, this method's mean error, and its root-mean-square error in a change, were: density 1% low and 5% (45 cases); Young's modulus 18% low and 21% (29 cases); index 1% high and 3% (34 cases); dielectric constant κ 3% low and 37% (76 cases); Tauc gap 13% low and 23% (31 cases, and 1 with no value). Over amorphous materials of all sorts, they were 1% high and 2% for 50 bond lengths, and 1% high and 13% for 53 coordination numbers. No formation energy or thermal conductivity was compared.", "properties": {"density": {"bar": "met", "least_change_taken_as_resolved": "12%"}, "Young's modulus": {"bar": "missed, with an error in a change of 21% (23% among films), against a bar of 11% and 64% for predicting no change", "least_change_taken_as_resolved": "26%"}, "refractive index": {"bar": "missed, with an error in a change of 4.1% among films, against a bar of 3.5% and 19% for predicting no change", "least_change_taken_as_resolved": "7%"}, "dielectric constant κ": {"bar": "missed, with an error in a change of 37% (45% among films), against a bar of 15% and 90% for predicting no change", "least_change_taken_as_resolved": "57%"}, "mean bond length": {"bar": "missed, with an error in a change of 2.7% among films, against a bar of 2% and 22% for predicting no change", "least_change_taken_as_resolved": "4%"}, "mean coordination number": {"bar": "missed, with an error in a change of 13% (15% among films), against a bar of 10% and 69% for predicting no change", "least_change_taken_as_resolved": "17%"}}}, "atoms_in_the_cell": {"Ga": 13, "In": 5, "O": 61, "Sn": 10, "Zn": 14}, "density_g_per_cm3": 5.655, "youngs_modulus_gpa": 93.19, "mean_coordination": 4.69, "mean_bond_length_angstrom": 1.999, "formation_energy_ev_per_atom": -1.755, "bulk_modulus_gpa": 90.076, "shear_modulus_gpa": 35.098, "failures": [], "structure_from_the_learned_potential": {"cubic_cell_side_angstrom": 11.055, "positions_angstrom": {"Ga": [[2.458, 8.977, 10.367], [5.054, 7.323, 0.263], [4.233, 7.634, 8.531], [8.085, 8.546, 1.242], [1.457, 10.093, 3.866], [7.447, 0.551, 2.132], [2.499, 3.366, 4.407], [8.516, 3.647, 9.23], [2.356, 6.763, 3.945], [4.16, 3.168, 7.404], [4.557, 4.168, 1.941], [0.855, 3.658, 8.326], [10.486, 8.125, 9.191]], "In": [[1.795, 8.796, 7.125], [0.68, 7.91, 1.265], [10.367, 1.981, 3.354], [6.671, 5.476, 6.926], [5.12, 0.017, 6.474]], "O": [[7.322, 8.099, 2.921], [1.994, 5.024, 3.61], [1.257, 2.049, 4.8], [10.34, 6.985, 4.535], [1.545, 8.262, 3.169], [8.181, 11.023, 3.687], [5.278, 0.504, 10.103], [8.699, 5.322, 6.094], [5.936, 3.562, 6.922], [2.424, 7.076, 8.486], [0.522, 8.784, 10.42], [5.13, 8.76, 1.394], [7.036, 7.524, 0.021], [5.53, 4.491, 3.609], [4.327, 8.825, 9.937], [7.718, 10.277, 0.82], [1.153, 10.256, 5.682], [0.826, 4.555, 6.644], [1.165, 1.853, 8.0], [4.703, 6.243, 9.831], [3.106, 4.413, 0.729], [7.686, 7.3, 7.467], [3.999, 9.124, 7.038], [4.83, 6.55, 7.129], [9.681, 7.768, 1.73], [5.205, 5.977, 1.537], [2.521, 7.227, 5.736], [8.831, 9.123, 5.817], [10.919, 7.835, 7.408], [0.634, 2.538, 1.805], [7.379, 5.076, 8.965], [3.205, 10.528, 3.633], [2.087, 10.171, 8.863], [7.948, 5.392, 2.45], [10.395, 10.903, 7.64], [8.815, 8.904, 9.223], [0.361, 0.061, 2.8], [4.068, 1.373, 7.691], [9.821, 1.949, 5.511], [9.82, 6.495, 9.779], [6.496, 6.86, 5.106], [2.494, 7.215, 0.259], [5.84, 3.3, 0.931], [10.943, 0.713, 10.882], [3.513, 3.947, 5.814], [5.643, 9.546, 5.026], [8.627, 1.989, 1.935], [6.9, 10.854, 7.482], [3.506, 2.787, 2.936], [10.138, 4.115, 3.905], [8.141, 1.909, 9.649], [0.192, 5.717, 1.599], [9.104, 3.873, 11.021], [2.913, 1.418, 11.048], [5.616, 0.608, 1.92], [9.936, 3.574, 8.022], [4.18, 7.318, 3.693], [2.213, 9.889, 0.979], [0.98, 4.627, 9.892], [5.29, 1.393, 4.964], [3.024, 4.23, 8.436]], "Sn": [[2.81, 5.504, 10.119], [9.373, 7.252, 6.242], [9.776, 5.943, 2.972], [0.386, 0.988, 6.346], [4.676, 7.84, 5.572], [1.402, 0.765, 1.12], [7.495, 9.392, 4.427], [7.937, 6.988, 9.421], [10.102, 3.928, 5.951], [6.226, 6.328, 3.182]], "Zn": [[5.69, 10.215, 0.327], [7.64, 3.753, 1.34], [2.575, 5.565, 6.86], [3.417, 0.574, 9.318], [6.789, 0.826, 9.034], [10.516, 5.126, 10.932], [3.644, 9.194, 2.377], [5.498, 3.249, 5.002], [4.345, 1.013, 3.357], [4.798, 1.806, 0.451], [1.541, 4.212, 1.808], [8.636, 10.11, 7.63], [0.416, 0.219, 9.172], [9.418, 1.801, 0.095]]}}, "structure_relaxed_by_dft": {"cubic_cell_side_angstrom": 11.021, "positions_angstrom": {"Ga": [[2.467, 8.952, 10.333], [5.024, 7.316, 0.273], [4.247, 7.62, 8.497], [8.077, 8.543, 1.236], [1.427, 10.052, 3.87], [7.403, 0.577, 2.123], [2.477, 3.351, 4.398], [8.495, 3.633, 9.193], [2.335, 6.736, 3.934], [4.161, 3.157, 7.369], [4.547, 4.15, 1.929], [0.884, 3.651, 8.3], [10.446, 8.092, 9.164]], "In": [[1.782, 8.764, 7.114], [0.69, 7.892, 1.262], [10.292, 1.952, 3.353], [6.649, 5.448, 6.901], [5.089, 0.008, 6.438]], "O": [[7.331, 8.084, 2.927], [1.97, 4.999, 3.601], [1.247, 2.026, 4.803], [10.319, 6.963, 4.523], [1.537, 8.24, 3.164], [8.177, 0.006, 3.679], [5.241, 0.511, 10.051], [8.669, 5.301, 6.074], [5.945, 3.525, 6.901], [2.421, 7.078, 8.488], [0.53, 8.746, 10.388], [5.131, 8.748, 1.42], [7.011, 7.504, 0.042], [5.534, 4.472, 3.588], [4.352, 8.805, 9.924], [7.701, 10.275, 0.805], [1.139, 10.215, 5.688], [0.847, 4.548, 6.607], [1.174, 1.831, 7.993], [4.713, 6.222, 9.789], [3.102, 4.391, 0.708], [7.635, 7.291, 7.442], [4.01, 9.089, 7.028], [4.793, 6.497, 7.089], [9.668, 7.75, 1.723], [5.183, 5.957, 1.533], [2.51, 7.223, 5.72], [8.82, 9.106, 5.798], [10.884, 7.792, 7.382], [0.614, 2.522, 1.822], [7.344, 5.056, 8.935], [3.185, 10.491, 3.666], [2.09, 10.133, 8.828], [7.93, 5.389, 2.428], [10.351, 10.86, 7.637], [8.77, 8.879, 9.216], [0.32, 0.043, 2.801], [4.031, 1.362, 7.635], [9.774, 1.939, 5.51], [9.768, 6.458, 9.733], [6.486, 6.829, 5.095], [2.528, 7.199, 0.278], [5.827, 3.281, 0.908], [10.889, 0.68, 10.873], [3.523, 3.945, 5.781], [5.623, 9.517, 4.984], [8.589, 2.011, 1.939], [6.87, 10.815, 7.434], [3.478, 2.774, 2.912], [10.097, 4.096, 3.89], [8.126, 1.888, 9.604], [0.214, 5.705, 1.594], [9.081, 3.856, 10.986], [2.876, 1.418, 11.009], [5.575, 0.605, 1.907], [9.925, 3.566, 7.992], [4.168, 7.286, 3.675], [2.213, 9.862, 0.988], [0.985, 4.625, 9.869], [5.285, 1.374, 4.929], [3.018, 4.219, 8.405]], "Sn": [[2.811, 5.498, 10.082], [9.336, 7.231, 6.22], [9.759, 5.924, 2.957], [0.37, 0.977, 6.346], [4.669, 7.812, 5.549], [1.384, 0.762, 1.135], [7.485, 9.396, 4.413], [7.885, 6.968, 9.397], [10.085, 3.921, 5.929], [6.217, 6.318, 3.166]], "Zn": [[5.673, 10.18, 0.3], [7.614, 3.754, 1.33], [2.596, 5.552, 6.822], [3.38, 0.595, 9.271], [6.75, 0.839, 8.983], [10.484, 5.118, 10.903], [3.636, 9.16, 2.399], [5.5, 3.226, 4.971], [4.31, 1.006, 3.338], [4.759, 1.797, 0.441], [1.537, 4.184, 1.79], [8.597, 10.076, 7.625], [0.414, 0.203, 9.166], [9.384, 1.793, 0.099]]}}, "run_times": ["melt and quench on the learned potential PET-MAD-S 1.6 (with VASP's single points, to correct its pressure), 6 runs (101 to 103 atoms): 3,143 to 4,216 s each on 16 vCPUs (AMD EPYC).", "r²SCAN+rVV10 relaxation in VASP, 6 runs (101 to 103 atoms): 890 to 3,270 s each on 16 vCPUs (AMD EPYC, Intel Xeon).", "r²SCAN response to a field in VASP, 4 runs (101 to 103 atoms): 2,027 to 2,930 s each on 16 vCPUs (AMD EPYC, Intel Xeon).", "r²SCAN+rVV10 force constants in VASP, 4 runs (101 to 103 atoms): 1,733 to 2,186 s each on 16 vCPUs (AMD EPYC, Intel Xeon).", "r²SCAN+rVV10 elastic constants in VASP, 6 runs (101 to 103 atoms): 3,052 to 5,145 s each on 16 vCPUs (AMD EPYC).", "HSE06 levels in VASP, 4 runs (101 to 103 atoms): 231 to 431 s each on 16 vCPUs (AMD EPYC, Intel Xeon).", "r²SCAN optical spectrum in VASP, 4 runs (101 to 103 atoms): 1,387 to 2,901 s each on 16 vCPUs (AMD EPYC, Intel Xeon)."]}